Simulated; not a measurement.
{"formula": "Sr6NbO8", "space_group": "Fm-3m", "property": "band gap and magnetic moments under pressure", "method": {"name": "r²SCAN, from cells of slightly less and more volume with the shape and atoms relaxed, at 0 K", "program": "dft", "known_error": "In our tests of r²SCAN on nine mostly stiff crystals without moments, the gap's dE/d ln V was on average 1.0 eV from the measured one and its dE/dP 7 meV per GPa, though a soft crystal's error per GPa can be many times that, and those tests say nothing of a magnet's slopes."}, "notes": ["The remaining notes are on the crystal's structure and ground state.", "r²SCAN can choose the wrong magnetic order, or give one to a crystal that really has none."], "caution": "Some of these results are doubtful; see the notes after them.", "structure": {"cell": {"a": 10.1}, "sites": [["Sr", "24d", 0, 0.25, 0.25], ["Nb", "4a", 0, 0, 0], ["O", "8c", 0.25, 0.25, 0.25], ["O", "24e", 0.2092, 0, 0]], "relaxed_in": "r²SCAN", "starting_structure": "a calculated one from the Alexandria database"}, "values": {"gap_slope_with_pressure_meV_per_GPa": -15.2, "gap_slope_with_log_volume_eV": 1.43, "least_direct_gap_slope_with_log_volume_eV": 0.81, "log_moment_slope_with_log_volume": 0.18, "hydrostatic_bulk_modulus_GPa": 93.7}, "ground_state": {"method": "r²SCAN", "program": "dft", "energy_above_hull_meV_per_atom": 65, "band_gap_eV": 0.28, "magnetic_order": "antiferromagnetic"}, "notes_on_the_results": {"notes": ["With 1% less and more volume (steps of 0.01 in ln V), and the shape and atoms relaxed, in the same magnetic order, the pressure changes by +0.96 and −0.92 GPa, which is a bulk modulus of 93.7 GPa.", "The r²SCAN gap changes by −14 meV when squeezed and by +14 meV when stretched, so dE/d ln V is 1.43 eV and dE/dP is −15.2 meV per GPa.", "The least direct gap changes by −8 meV when squeezed and by +8 meV when stretched, so its dE/d ln V is 0.81 eV and its dE/dP is −8.7 meV per GPa.", "The integral of the spin density's size, which is 0.07 μB per atom, changes by −0.19% when squeezed and by +0.18% when stretched, so d ln m/d ln V is 0.18.", "A slope of under 1 eV in the volume is within the method's error, so even its sign is unsure.", "The remaining notes are on the crystal's structure and ground state.", "A distortion to a lower symmetry strains the crystal by up to 0.6% and shifts atoms by up to 0.07 Å, which is averaged out in the structure that is given.", "Without a U, the gap in r²SCAN of a compound with moments on an open d shell can be several times too narrow."]}, "run_times": {"this_property": ["r²SCAN relaxation in a fixed cell, 6 runs (30 atoms, 72 k-points, spin-polarised): from 17 s (1 step) to 41 s (5 steps) on 16 vCPUs (AMD EPYC), summing to 2.9 min.", "r²SCAN single point with band energies, 3 runs (30 atoms, 72 k-points, bands at 71 k-points, spin-polarised): 43 to 66 s each on 16 vCPUs (AMD EPYC), summing to 2.6 min.", "Together these used 89 vCPU-minutes."]}}